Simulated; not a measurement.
{"material": "amorphous Si₁O₀.₄₄N₁.₀₄ on GaSb", "family": "amorphous insulators on silicon, germanium and other cubic channels", "design": {"channel": "GaSb", "host": "Si", "guest": null, "share": 0.5, "nitrogen": 0.7}, "what": "one periodic stack of amorphous Si₁O₀.₄₄N₁.₀₄ and GaSb(001), with two interfaces", "formula": "Ga48N88O38Sb40Si79", "method": "A stack is periodic, with two abrupt interfaces on GaSb(001), and has no native oxide, interlayer, hydrogen or fixed charge. Both of the channel's faces end in Ga. The insulator has just enough extra anions to take the electrons of the faces' cut bonds. The insulator was melted and quenched between the faces by the learned potential PET-MAD, with every mass set to 25 u, under restraints that keep the channel whole, its back bonds free of anions, the anions apart and the film unpolarised. Then r²SCAN relaxed it for up to about eight steps at one k-point, with the channel's inner planes held, and lined up the two sides by the potentials at their atoms. The insulator's edges are medians over 5 cells of the glass alone, which PET-MAD quenched and r²SCAN relaxed. They are from PBE0 with 1/ε∞ of exact exchange, in one snapshot of PET-MAD's zero-point and 300 K vibrations. The channel's edges are HSE06's at r²SCAN's lattice, with the valence edge raised as spin–orbit coupling raises r²SCAN's. The code is our DFT code, but for the channel's lattice and spin–orbit shift and the glass's ε∞, which are VASP's.", "check_against_measurements": {"summary": "This method failed its check, against internal photoemission from one group on 12 channels and photoemission from seven groups on silicon. Between channels, a change in the insulator's conduction edge over the channel's valence edge was 0.68 eV off (root mean square), where 0.5 was allowed and predicting no change gives 0.70. A change of insulator was 0.69 eV off for electrons, against 0.64, and 0.87 for holes, against 0.92. Without silica, both were about twice as far off as predicting no change. Against internal photoemission, the conduction edges of insulators other than silica lay 0.5 eV too low on silicon, on average, and 0.5 eV too high on germanium. Barriers for holes were 0.7 eV too high on average, and Al₂O₃'s and HfO₂'s on silicon 0.9 to 2.3 eV too high. Nine of the alloy channels weren't compared, SiGe among them. The channel's gap, which the barrier for electrons subtracts, is unchecked, as are the density, the permittivity and the bonds.", "properties": {}}, "caveats": ["The potential feels no long-range field, and it sets where the ions near the interface end up, and so the interface's dipole. Melting eight pairs again in r²SCAN moved their mean barriers by up to 0.7 eV, and the standard errors leave that out.", "A stack has a gap if r²SCAN gives it over 0.3 eV at its one k-point. The others are averaged in, and the mean is unsound if they are the majority.", "By our own rule, a cell is partly crystallised if its cations' strongest Bragg peak is over half a perfect crystal's. Glassy ones have 0.15 to 0.4 of it, and some lie between.", "The hybrid's gaps of these glasses can miss those of real films by about 2 eV either way. Silica's is 9.9 eV against a measured 8.9 (Afanas'ev and Stesmans, 2000)."], "this_stack": {"electron_barrier_ev": 1.577, "hole_barrier_ev": 3.695, "r2scan_gap_at_one_k_point_ev": 0.591}, "mean_of_all_stacks": {"electron_barrier_ev": null, "hole_barrier_ev": null, "percent_with_a_gap": 20.0}, "partly_crystallised": false, "strongest_bragg_peak_of_the_cations": 0.159, "mean_atom_of_the_channel_faces": {"bonds_to_insulator_anions": 1.75, "bonds_to_insulator_cations": 0.312, "bonds_along_the_face": 0.0, "share_with_under_four_bonds": 0.312}, "largest_force_left_ev_angstrom": 0.135, "quench_ps": 13.8, "structure_from_learned_potential": {"lattice_angstrom": [[12.272, 0.0, 0.0], [0.0, 12.272, 0.0], [0.0, 0.0, 34.284]], "sites_fractional": [["Ga", 0.0187, 0.0146, 0.4356], ["Ga", 0.2043, 0.221, 0.4566], ["Ga", 0.9829, 0.4935, 0.4557], ["Ga", 0.4368, 0.7643, 0.4733], ["Ga", 0.4876, 0.0163, 0.4454], ["Ga", 0.8013, 0.2903, 0.449], ["Ga", 0.5577, 0.5657, 0.4419], ["Ga", 0.7024, 0.7491, 0.4379], ["Sb", 0.1236, 0.3831, 0.4099], ["Sb", 0.3673, 0.1475, 0.4046], ["Sb", 0.139, 0.8558, 0.4055], ["Sb", 0.3778, 0.6457, 0.4095], ["Sb", 0.6401, 0.3837, 0.407], ["Sb", 0.8772, 0.1382, 0.3999], ["Sb", 0.6177, 0.9017, 0.3968], ["Sb", 0.8728, 0.6369, 0.4077], ["Ga", 0.0089, 0.2591, 0.3582], ["Ga", 0.2482, 0.999, 0.3623], ["Ga", 0.0043, 0.7586, 0.3596], ["Ga", 0.2511, 0.5005, 0.3618], ["Ga", 0.5036, 0.2569, 0.3608], ["Ga", 0.7584, 0.0098, 0.3555], ["Ga", 0.5021, 0.7538, 0.3578], ["Ga", 0.7563, 0.5072, 0.3593], ["Sb", 0.125, 0.125, 0.3132], ["Sb", 0.375, 0.375, 0.3132], ["Sb", 0.125, 0.625, 0.3132], ["Sb", 0.375, 0.875, 0.3132], ["Sb", 0.625, 0.125, 0.3132], ["Sb", 0.875, 0.375, 0.3132], ["Sb", 0.625, 0.625, 0.3132], ["Sb", 0.875, 0.875, 0.3132], ["Ga", 0.0, 0.0, 0.2685], ["Ga", 0.25, 0.25, 0.2685], ["Ga", 0.0, 0.5, 0.2685], ["Ga", 0.25, 0.75, 0.2685], ["Ga", 0.5, 0.0, 0.2685], ["Ga", 0.75, 0.25, 0.2685], ["Ga", 0.5, 0.5, 0.2685], ["Ga", 0.75, 0.75, 0.2685], ["Sb", 0.125, 0.375, 0.2237], ["Sb", 0.375, 0.125, 0.2237], ["Sb", 0.125, 0.875, 0.2237], ["Sb", 0.375, 0.625, 0.2237], ["Sb", 0.625, 0.375, 0.2237], ["Sb", 0.875, 0.125, 0.2237], ["Sb", 0.625, 0.875, 0.2237], ["Sb", 0.875, 0.625, 0.2237], ["Ga", 0.0, 0.25, 0.179], ["Ga", 0.25, 0.0, 0.179], ["Ga", 0.0, 0.75, 0.179], ["Ga", 0.25, 0.5, 0.179], ["Ga", 0.5, 0.25, 0.179], ["Ga", 0.75, 0.0, 0.179], ["Ga", 0.5, 0.75, 0.179], ["Ga", 0.75, 0.5, 0.179], ["Sb", 0.125, 0.125, 0.1342], ["Sb", 0.375, 0.375, 0.1342], ["Sb", 0.125, 0.625, 0.1342], ["Sb", 0.375, 0.875, 0.1342], ["Sb", 0.625, 0.125, 0.1342], ["Sb", 0.875, 0.375, 0.1342], ["Sb", 0.625, 0.625, 0.1342], ["Sb", 0.875, 0.875, 0.1342], ["Ga", 0.0027, 0.9945, 0.0882], ["Ga", 0.2469, 0.2481, 0.0867], ["Ga", 0.002, 0.4955, 0.092], ["Ga", 0.2371, 0.7633, 0.092], ["Ga", 0.5076, 0.9895, 0.089], ["Ga", 0.7594, 0.2461, 0.0856], ["Ga", 0.5135, 0.4863, 0.0936], ["Ga", 0.7396, 0.7616, 0.0888], ["Sb", 0.0953, 0.3601, 0.045], ["Sb", 0.3853, 0.1052, 0.043], ["Sb", 0.1298, 0.881, 0.0399], ["Sb", 0.3771, 0.6251, 0.0641], ["Sb", 0.6186, 0.3625, 0.0436], ["Sb", 0.8817, 0.1041, 0.0368], ["Sb", 0.6151, 0.8679, 0.0374], ["Sb", 0.8653, 0.6224, 0.0505], ["Ga", 0.0515, 0.1556, 0.989], ["Ga", 0.3148, 0.9598, 0.9897], ["Ga", 0.995, 0.7393, 0.0083], ["Ga", 0.2643, 0.4745, 0.0327], ["Ga", 0.5321, 0.2034, 0.9957], ["Ga", 0.7171, 0.0176, 0.987], ["Ga", 0.4538, 0.7177, 0.0028], ["Ga", 0.7131, 0.5265, 0.009], ["Si", 0.4679, 0.7957, 0.8867], ["Si", 0.7271, 0.2381, 0.937], ["Si", 0.2168, 0.214, 0.558], ["Si", 0.7031, 0.3123, 0.5327], ["Si", 0.5003, 0.3106, 0.9222], ["N", 0.3168, 0.995, 0.6353], ["Si", 0.8047, 0.4402, 0.5911], ["N", 0.654, 0.243, 0.8211], ["N", 0.6078, 0.02, 0.5932], ["N", 0.1781, 0.1855, 0.5123], ["Si", 0.8638, 0.7559, 0.7874], ["O", 0.1954, 0.2086, 0.8993], ["Si", 0.9417, 0.7466, 0.7015], ["N", 0.0448, 0.0097, 0.8571], ["N", 0.6807, 0.5992, 0.7495], ["Si", 0.8879, 0.3088, 0.7453], ["N", 0.7203, 0.5345, 0.6753], ["Si", 0.6318, 0.7305, 0.5282], ["O", 0.5363, 0.1044, 0.6593], ["N", 0.3897, 0.6159, 0.9624], ["Si", 0.1867, 0.3427, 0.8961], ["Si", 0.9237, 0.0661, 0.7276], ["Si", 0.763, 0.1949, 0.8522], ["O", 0.8444, 0.8078, 0.6736], ["Si", 0.5271, 0.9019, 0.7799], ["O", 0.4682, 0.3432, 0.8119], ["Si", 0.8061, 0.9093, 0.7133], ["N", 0.4075, 0.9165, 0.8058], ["Si", 0.8443, 0.6536, 0.5648], ["Si", 0.0451, 0.521, 0.8647], ["Si", 0.1927, 0.0545, 0.6273], ["Si", 0.7224, 0.9591, 0.5708], ["Si", 0.6012, 0.1396, 0.6193], ["Si", 0.5544, 0.8861, 0.711], ["O", 0.994, 0.7823, 0.6282], ["O", 0.195, 0.6691, 0.9409], ["N", 0.2183, 0.8051, 0.6312], ["Si", 0.2177, 0.4118, 0.7405], ["O", 0.4538, 0.118, 0.83], ["Si", 0.55, 0.6501, 0.7501], ["O", 0.8865, 0.9976, 0.6887], ["O", 0.4945, 0.2535, 0.8805], ["Si", 0.0877, 0.7241, 0.9224], ["Si", 0.1352, 0.496, 0.6812], ["N", 0.0527, 0.3981, 0.8937], ["Si", 0.9086, 0.0508, 0.5271], ["Si", 0.2626, 0.4746, 0.827], ["Si", 0.5176, 0.2369, 0.835], ["N", 0.4288, 0.2383, 0.9559], ["N", 0.851, 0.3088, 0.8617], ["N", 0.8831, 0.43, 0.7217], ["Si", 0.1539, 0.9665, 0.8337], ["N", 0.9433, 0.6061, 0.6925], ["N", 0.3683, 0.7078, 0.6629], ["Si", 0.9539, 0.0426, 0.61], ["N", 0.8161, 0.0704, 0.8343], ["O", 0.6788, 0.8975, 0.699], ["Si", 0.4184, 0.6538, 0.8197], ["Si", 0.3825, 0.4968, 0.5937], ["O", 0.931, 0.4992, 0.8423], ["O", 0.7568, 0.6864, 0.5315], ["Si", 0.4201, 0.719, 0.566], ["Si", 0.2595, 0.908, 0.9048], ["O", 0.3194, 0.7258, 0.7983], ["N", 0.3044, 0.4394, 0.779], ["Si", 0.9646, 0.5399, 0.7373], ["N", 0.8859, 0.5205, 0.5647], ["Si", 0.3157, 0.7217, 0.9472], ["O", 0.9427, 0.3378, 0.7881], ["N", 0.157, 0.0771, 0.448], ["N", 0.1598, 0.1722, 0.664], ["Si", 0.346, 0.9153, 0.5145], ["Si", 0.7956, 0.8517, 0.9114], ["N", 0.8774, 0.88, 0.8136], ["Si", 0.9092, 0.9694, 0.85], ["Si", 0.8716, 0.3954, 0.8233], ["Si", 0.9107, 0.3697, 0.9044], ["O", 0.8823, 0.3967, 0.4699], ["N", 0.0186, 0.6395, 0.89], ["N", 0.5625, 0.7735, 0.9236], ["Si", 0.6597, 0.6684, 0.9264], ["N", 0.5956, 0.7108, 0.4785], ["N", 0.5863, 0.2296, 0.5369], ["Si", 0.0945, 0.1731, 0.7167], ["N", 0.2676, 0.4596, 0.6965], ["Si", 0.0109, 0.5629, 0.546], ["O", 0.4256, 0.9858, 0.5453], ["O", 0.9687, 0.6927, 0.553], ["N", 0.8692, 0.8025, 0.7403], ["O", 0.3507, 0.5631, 0.8451], ["N", 0.4449, 0.9116, 0.6794], ["N", 0.7135, 0.935, 0.9406], ["N", 0.2039, 0.1991, 0.9779], ["O", 0.1075, 0.522, 0.576], ["Si", 0.4746, 0.6237, 0.6649], ["Si", 0.2955, 0.8506, 0.7855], ["Si", 0.2604, 0.6728, 0.6335], ["N", 0.7938, 0.7126, 0.9229], ["Si", 0.4773, 0.2798, 0.5636], ["N", 0.6731, 0.1624, 0.9751], ["Si", 0.8266, 0.2588, 0.6195], ["O", 0.8735, 0.4963, 0.9217], ["N", 0.4698, 0.4463, 0.9238], ["Si", 0.4124, 0.9995, 0.8461], ["N", 0.9969, 0.0178, 0.4922], ["Si", 0.0946, 0.8493, 0.6479], ["O", 0.4444, 0.4969, 0.644], ["N", 0.282, 0.4256, 0.6147], ["Si", 0.2789, 0.2135, 0.6925], ["N", 0.6389, 0.345, 0.9321], ["Si", 0.3646, 0.4825, 0.9529], ["O", 0.2203, 0.9611, 0.517], ["Si", 0.3782, 0.9788, 0.7231], ["O", 0.7632, 0.2698, 0.7536], ["N", 0.197, 0.2655, 0.73], ["O", 0.2113, 0.1062, 0.5854], ["O", 0.6605, 0.4405, 0.5259], ["Si", 0.4586, 0.4389, 0.7781], ["O", 0.638, 0.5688, 0.8946], ["N", 0.2757, 0.8969, 0.7373], ["N", 0.4025, 0.9126, 0.4694], ["O", 0.0445, 0.5391, 0.5023], ["N", 0.5141, 0.5784, 0.7087], ["N", 0.5287, 0.7871, 0.7478], ["Si", 0.6659, 0.1302, 0.5085], ["Si", 0.3034, 0.2986, 0.9696], ["O", 0.7209, 0.1653, 0.8963], ["N", 0.9052, 0.6139, 0.7757], ["N", 0.683, 0.5128, 0.5964], ["Si", 0.1317, 0.912, 0.7371], ["N", 0.3357, 0.626, 0.5905], ["O", 0.5796, 0.671, 0.641], ["N", 0.5073, 0.9896, 0.7424], ["N", 0.944, 0.1849, 0.6321], ["Si", 0.1949, 0.1205, 0.9358], ["N", 0.337, 0.7895, 0.9027], ["Si", 0.6577, 0.7894, 0.8332], ["N", 0.158, 0.8923, 0.7929], ["Si", 0.4201, 0.0474, 0.6617], ["O", 0.1621, 0.5992, 0.6521], ["Si", 0.035, 0.9686, 0.9087], ["O", 0.8564, 0.2889, 0.9386], ["Si", 0.6121, 0.9055, 0.9078], ["N", 0.7534, 0.4451, 0.8027], ["O", 0.5153, 0.2354, 0.6067], ["N", 0.6441, 0.5749, 0.9651], ["N", 0.4763, 0.4282, 0.5672], ["N", 0.0686, 0.8235, 0.701], ["Si", 0.6939, 0.6094, 0.6319], ["N", 0.0984, 0.4911, 0.7319], ["N", 0.2818, 0.0098, 0.9381], ["N", 0.7945, 0.6964, 0.6109], ["N", 0.8496, 0.3953, 0.6371], ["N", 0.7851, 0.3118, 0.5742], ["Si", 0.8513, 0.4837, 0.6768], ["N", 0.5774, 0.3971, 0.7499], ["N", 0.2596, 0.3943, 0.9345], ["N", 0.4438, 0.8283, 0.5992], ["N", 0.6308, 0.8566, 0.5519], ["N", 0.5159, 0.7362, 0.8434], ["N", 0.9864, 0.704, 0.9568], ["N", 0.0735, 0.9831, 0.6336], ["N", 0.7669, 0.0413, 0.5329], ["N", 0.3713, 0.7765, 0.525], ["Si", 0.59, 0.5101, 0.5587], ["N", 0.0626, 0.0698, 0.9407], ["N", 0.9587, 0.2035, 0.7244], ["Si", 0.1465, 0.4216, 0.6029], ["Si", 0.1386, 0.055, 0.4971], ["N", 0.6493, 0.908, 0.8026], ["N", 0.8109, 0.0149, 0.7518], ["N", 0.7535, 0.2332, 0.4963], ["O", 0.7218, 0.1828, 0.6326], ["N", 0.0836, 0.3977, 0.6489], ["N", 0.2711, 0.978, 0.8599], ["Si", 0.8628, 0.8118, 0.6256], ["N", 0.4921, 0.9405, 0.8831], ["O", 0.37, 0.2885, 0.6711], ["O", 0.251, 0.3695, 0.8551], ["Si", 0.7667, 0.5788, 0.7869], ["N", 0.5415, 0.6431, 0.5532], ["Si", 0.6774, 0.338, 0.7815], ["O", 0.1427, 0.5323, 0.8327], ["Si", 0.341, 0.4132, 0.6593], ["Si", 0.7762, 0.9771, 0.7978], ["Si", 0.9078, 0.6283, 0.9231], ["O", 0.3473, 0.2545, 0.5578], ["N", 0.1266, 0.2919, 0.5876], ["Si", 0.6036, 0.4808, 0.9291], ["N", 0.0707, 0.04, 0.7341], ["N", 0.1255, 0.8588, 0.9115], ["N", 0.4847, 0.5774, 0.7866], ["Si", 0.3581, 0.8492, 0.6396], ["N", 0.9789, 0.0787, 0.5655], ["N", 0.3499, 0.1, 0.7027], ["Si", 0.6351, 0.5079, 0.7154], ["N", 0.8354, 0.9361, 0.6048], ["N", 0.3539, 0.4065, 0.9977], ["Si", 0.0668, 0.2596, 0.6327], ["N", 0.3434, 0.8128, 0.984], ["N", 0.9082, 0.9208, 0.8982], ["N", 0.7501, 0.6999, 0.813], ["O", 0.5953, 0.0617, 0.4793], ["Si", 0.517, 0.9254, 0.5723], ["N", 0.7037, 0.8566, 0.8734]]}, "structure_after_r2scan": {"lattice_angstrom": [[12.272, 0.0, 0.0], [0.0, 12.272, 0.0], [0.0, 0.0, 34.284]], "sites_fractional": [["Ga", 0.0194, 0.0079, 0.4325], ["Ga", 0.2026, 0.2202, 0.4528], ["Ga", 0.9777, 0.4943, 0.4525], ["Ga", 0.4361, 0.7615, 0.4693], ["Ga", 0.4887, 0.0128, 0.4423], ["Ga", 0.8015, 0.2856, 0.4464], ["Ga", 0.5572, 0.5587, 0.4406], ["Ga", 0.7057, 0.7535, 0.4364], ["Sb", 0.1214, 0.384, 0.4089], ["Sb", 0.3673, 0.148, 0.4044], ["Sb", 0.1381, 0.8482, 0.4059], ["Sb", 0.3832, 0.638, 0.4077], ["Sb", 0.639, 0.3814, 0.4066], ["Sb", 0.8803, 0.1359, 0.3988], ["Sb", 0.6191, 0.9017, 0.3946], ["Sb", 0.8711, 0.6385, 0.4066], ["Ga", 0.0099, 0.2597, 0.3573], ["Ga", 0.2455, 0.9976, 0.3635], ["Ga", 0.0046, 0.7576, 0.3582], ["Ga", 0.2492, 0.4979, 0.3606], ["Ga", 0.5017, 0.2555, 0.3598], ["Ga", 0.7608, 0.0118, 0.3545], ["Ga", 0.5035, 0.7526, 0.3565], ["Ga", 0.7546, 0.5068, 0.3588], ["Sb", 0.125, 0.125, 0.3132], ["Sb", 0.375, 0.375, 0.3132], ["Sb", 0.125, 0.625, 0.3132], ["Sb", 0.375, 0.875, 0.3132], ["Sb", 0.625, 0.125, 0.3132], ["Sb", 0.875, 0.375, 0.3132], ["Sb", 0.625, 0.625, 0.3132], ["Sb", 0.875, 0.875, 0.3132], ["Ga", 0.0, 0.0, 0.2685], ["Ga", 0.25, 0.25, 0.2685], ["Ga", 0.0, 0.5, 0.2685], ["Ga", 0.25, 0.75, 0.2685], ["Ga", 0.5, 0.0, 0.2685], ["Ga", 0.75, 0.25, 0.2685], ["Ga", 0.5, 0.5, 0.2685], ["Ga", 0.75, 0.75, 0.2685], ["Sb", 0.125, 0.375, 0.2237], ["Sb", 0.375, 0.125, 0.2237], ["Sb", 0.125, 0.875, 0.2237], ["Sb", 0.375, 0.625, 0.2237], ["Sb", 0.625, 0.375, 0.2237], ["Sb", 0.875, 0.125, 0.2237], ["Sb", 0.625, 0.875, 0.2237], ["Sb", 0.875, 0.625, 0.2237], ["Ga", 0.0, 0.25, 0.179], ["Ga", 0.25, 0.0, 0.179], ["Ga", 0.0, 0.75, 0.179], ["Ga", 0.25, 0.5, 0.179], ["Ga", 0.5, 0.25, 0.179], ["Ga", 0.75, 0.0, 0.179], ["Ga", 0.5, 0.75, 0.179], ["Ga", 0.75, 0.5, 0.179], ["Sb", 0.125, 0.125, 0.1342], ["Sb", 0.375, 0.375, 0.1342], ["Sb", 0.125, 0.625, 0.1342], ["Sb", 0.375, 0.875, 0.1342], ["Sb", 0.625, 0.125, 0.1342], ["Sb", 0.875, 0.375, 0.1342], ["Sb", 0.625, 0.625, 0.1342], ["Sb", 0.875, 0.875, 0.1342], ["Ga", 0.0029, 0.9942, 0.0872], ["Ga", 0.2495, 0.2448, 0.0866], ["Ga", 0.0018, 0.4943, 0.0914], ["Ga", 0.2394, 0.7614, 0.0917], ["Ga", 0.5069, 0.9887, 0.0885], ["Ga", 0.7598, 0.245, 0.0856], ["Ga", 0.5136, 0.4859, 0.0931], ["Ga", 0.7412, 0.7595, 0.0883], ["Sb", 0.0943, 0.3538, 0.0444], ["Sb", 0.3842, 0.1023, 0.0411], ["Sb", 0.1308, 0.878, 0.0384], ["Sb", 0.3743, 0.6202, 0.0616], ["Sb", 0.6168, 0.3586, 0.0423], ["Sb", 0.8797, 0.1019, 0.0353], ["Sb", 0.6135, 0.8639, 0.0361], ["Sb", 0.8652, 0.6193, 0.0481], ["Ga", 0.0491, 0.1593, 0.9879], ["Ga", 0.3039, 0.955, 0.9889], ["Ga", 0.9948, 0.7365, 0.006], ["Ga", 0.262, 0.4689, 0.0302], ["Ga", 0.5311, 0.2009, 0.9942], ["Ga", 0.7147, 0.0125, 0.986], ["Ga", 0.45, 0.7159, 0.0013], ["Ga", 0.7103, 0.5228, 0.0077], ["Si", 0.4656, 0.7906, 0.8844], ["Si", 0.7256, 0.2327, 0.9351], ["Si", 0.2157, 0.2081, 0.5553], ["Si", 0.7021, 0.3071, 0.5299], ["Si", 0.4998, 0.3057, 0.9203], ["N", 0.3154, 0.9895, 0.6325], ["Si", 0.8032, 0.4349, 0.5884], ["N", 0.6531, 0.2382, 0.8185], ["N", 0.6079, 0.0154, 0.5895], ["N", 0.1791, 0.183, 0.5092], ["Si", 0.8622, 0.7523, 0.785], ["O", 0.1919, 0.2023, 0.8965], ["Si", 0.9402, 0.7415, 0.699], ["N", 0.0416, 0.0067, 0.8544], ["N", 0.6799, 0.5936, 0.7471], ["Si", 0.8855, 0.3033, 0.743], ["N", 0.7183, 0.5271, 0.6728], ["Si", 0.6305, 0.7246, 0.5246], ["O", 0.5343, 0.097, 0.6561], ["N", 0.388, 0.6116, 0.9591], ["Si", 0.1855, 0.3363, 0.8937], ["Si", 0.9207, 0.0601, 0.7249], ["Si", 0.7624, 0.1907, 0.8503], ["O", 0.8428, 0.8028, 0.671], ["Si", 0.5254, 0.8968, 0.778], ["O", 0.4671, 0.3366, 0.8089], ["Si", 0.8035, 0.9037, 0.7105], ["N", 0.4053, 0.9133, 0.8032], ["Si", 0.8429, 0.6476, 0.5623], ["Si", 0.044, 0.516, 0.8625], ["Si", 0.1913, 0.0487, 0.6243], ["Si", 0.722, 0.9531, 0.5674], ["Si", 0.6005, 0.1331, 0.6167], ["Si", 0.5523, 0.8806, 0.7088], ["O", 0.993, 0.776, 0.6262], ["O", 0.1931, 0.6661, 0.9375], ["N", 0.2171, 0.8, 0.629], ["Si", 0.2165, 0.4074, 0.7382], ["O", 0.4536, 0.1132, 0.8273], ["Si", 0.5492, 0.6451, 0.748], ["O", 0.8835, 0.9928, 0.6857], ["O", 0.4943, 0.2499, 0.8781], ["Si", 0.0859, 0.7212, 0.9196], ["Si", 0.1343, 0.4902, 0.6784], ["N", 0.051, 0.392, 0.8901], ["Si", 0.9091, 0.0476, 0.5242], ["Si", 0.2609, 0.4689, 0.8249], ["Si", 0.5172, 0.2318, 0.8331], ["N", 0.4281, 0.2324, 0.9533], ["N", 0.8505, 0.304, 0.8587], ["N", 0.8828, 0.4242, 0.719], ["Si", 0.1509, 0.9584, 0.8327], ["N", 0.9407, 0.6007, 0.6899], ["N", 0.3688, 0.7021, 0.6593], ["Si", 0.9523, 0.0376, 0.6075], ["N", 0.815, 0.0665, 0.8311], ["O", 0.6763, 0.8916, 0.6956], ["Si", 0.417, 0.6488, 0.8176], ["Si", 0.3814, 0.4919, 0.591], ["O", 0.9317, 0.4953, 0.8386], ["O", 0.7562, 0.6813, 0.5288], ["Si", 0.4185, 0.7144, 0.5627], ["Si", 0.2584, 0.904, 0.9029], ["O", 0.3183, 0.7206, 0.7955], ["N", 0.3035, 0.435, 0.7764], ["Si", 0.9634, 0.5345, 0.7349], ["N", 0.8844, 0.5144, 0.5617], ["Si", 0.3141, 0.7172, 0.9447], ["O", 0.9422, 0.332, 0.7853], ["N", 0.1557, 0.0766, 0.4443], ["N", 0.159, 0.1657, 0.6607], ["Si", 0.3462, 0.9124, 0.5109], ["Si", 0.7942, 0.8475, 0.9094], ["N", 0.877, 0.8767, 0.8104], ["Si", 0.9072, 0.9651, 0.8477], ["Si", 0.872, 0.3903, 0.8208], ["Si", 0.9097, 0.3649, 0.9023], ["O", 0.8827, 0.3923, 0.4665], ["N", 0.0172, 0.6351, 0.8871], ["N", 0.5622, 0.7679, 0.9197], ["Si", 0.6589, 0.6626, 0.9239], ["N", 0.5959, 0.7042, 0.4745], ["N", 0.5846, 0.2257, 0.5333], ["Si", 0.0915, 0.1674, 0.715], ["N", 0.2663, 0.4527, 0.6938], ["Si", 0.0095, 0.5571, 0.543], ["O", 0.4263, 0.982, 0.5418], ["O", 0.9673, 0.6867, 0.5505], ["N", 0.8665, 0.7973, 0.7374], ["O", 0.3499, 0.5567, 0.8423], ["N", 0.4429, 0.9056, 0.677], ["N", 0.7114, 0.9309, 0.9382], ["N", 0.2017, 0.1967, 0.9749], ["O", 0.1074, 0.5146, 0.5724], ["Si", 0.4741, 0.6177, 0.6625], ["Si", 0.2937, 0.846, 0.7839], ["Si", 0.2595, 0.6677, 0.6308], ["N", 0.7924, 0.7076, 0.9192], ["Si", 0.4767, 0.2745, 0.561], ["N", 0.6707, 0.1563, 0.9719], ["Si", 0.8259, 0.2537, 0.617], ["O", 0.8739, 0.4919, 0.9187], ["N", 0.4692, 0.4413, 0.9213], ["Si", 0.4104, 0.9952, 0.8442], ["N", 0.9969, 0.0153, 0.4894], ["Si", 0.0935, 0.8442, 0.6457], ["O", 0.4433, 0.4907, 0.6417], ["N", 0.2809, 0.4209, 0.612], ["Si", 0.2757, 0.2063, 0.6897], ["N", 0.6389, 0.3401, 0.9289], ["Si", 0.3637, 0.4781, 0.9506], ["O", 0.221, 0.9595, 0.5128], ["Si", 0.377, 0.9739, 0.7215], ["O", 0.7609, 0.2643, 0.7506], ["N", 0.1939, 0.2601, 0.7269], ["O", 0.2094, 0.0995, 0.5823], ["O", 0.66, 0.4355, 0.5232], ["Si", 0.4583, 0.4338, 0.7761], ["O", 0.6366, 0.5631, 0.8918], ["N", 0.2742, 0.8921, 0.7353], ["N", 0.4019, 0.9095, 0.4657], ["O", 0.042, 0.536, 0.4992], ["N", 0.5147, 0.5743, 0.7061], ["N", 0.528, 0.7819, 0.7453], ["Si", 0.6666, 0.1251, 0.5058], ["Si", 0.3031, 0.2935, 0.967], ["O", 0.7203, 0.1607, 0.8938], ["N", 0.9037, 0.6104, 0.7727], ["N", 0.6825, 0.5087, 0.5934], ["Si", 0.1299, 0.906, 0.7356], ["N", 0.3344, 0.621, 0.5874], ["O", 0.5782, 0.6641, 0.6379], ["N", 0.5068, 0.9834, 0.7399], ["N", 0.9432, 0.1805, 0.6296], ["Si", 0.1912, 0.1164, 0.9339], ["N", 0.3346, 0.7847, 0.8994], ["Si", 0.6568, 0.7846, 0.8314], ["N", 0.1557, 0.887, 0.7908], ["Si", 0.4182, 0.0408, 0.6594], ["O", 0.1611, 0.5939, 0.6494], ["Si", 0.0326, 0.966, 0.9068], ["O", 0.856, 0.2829, 0.9356], ["Si", 0.6111, 0.9007, 0.9055], ["N", 0.7545, 0.4391, 0.7991], ["O", 0.5159, 0.2298, 0.6038], ["N", 0.6447, 0.5697, 0.9623], ["N", 0.4751, 0.4234, 0.5643], ["N", 0.0665, 0.8188, 0.6987], ["Si", 0.6929, 0.6031, 0.6294], ["N", 0.0973, 0.4865, 0.7288], ["N", 0.2778, 0.006, 0.9358], ["N", 0.7939, 0.69, 0.6084], ["N", 0.8486, 0.3909, 0.6344], ["N", 0.7835, 0.3066, 0.5718], ["Si", 0.8503, 0.4787, 0.6745], ["N", 0.5771, 0.3928, 0.7473], ["N", 0.2597, 0.3885, 0.931], ["N", 0.4422, 0.8237, 0.5959], ["N", 0.6298, 0.8512, 0.5483], ["N", 0.5141, 0.7327, 0.8402], ["N", 0.9842, 0.7032, 0.9537], ["N", 0.0721, 0.9768, 0.6301], ["N", 0.7672, 0.0352, 0.5297], ["N", 0.3725, 0.7736, 0.5216], ["Si", 0.589, 0.5053, 0.5558], ["N", 0.0584, 0.0675, 0.9385], ["N", 0.9555, 0.1978, 0.7216], ["Si", 0.1453, 0.4156, 0.6], ["Si", 0.1387, 0.0537, 0.4934], ["N", 0.6491, 0.9013, 0.7994], ["N", 0.808, 0.0086, 0.7488], ["N", 0.7544, 0.2283, 0.4939], ["O", 0.7212, 0.1767, 0.6297], ["N", 0.0829, 0.3927, 0.6459], ["N", 0.2699, 0.9728, 0.8572], ["Si", 0.8621, 0.8058, 0.623], ["N", 0.4916, 0.9351, 0.88], ["O", 0.3668, 0.2813, 0.668], ["O", 0.2482, 0.3622, 0.8519], ["Si", 0.7661, 0.5739, 0.7848], ["N", 0.5398, 0.6374, 0.5493], ["Si", 0.6759, 0.3322, 0.7791], ["O", 0.1415, 0.5274, 0.83], ["Si", 0.3395, 0.4063, 0.6565], ["Si", 0.774, 0.9727, 0.7953], ["Si", 0.907, 0.6246, 0.9208], ["O", 0.3466, 0.2495, 0.5556], ["N", 0.126, 0.2855, 0.5853], ["Si", 0.6027, 0.4756, 0.9269], ["N", 0.0682, 0.0338, 0.7306], ["N", 0.1235, 0.8554, 0.9072], ["N", 0.4825, 0.5724, 0.7839], ["Si", 0.3582, 0.8436, 0.6368], ["N", 0.9748, 0.0772, 0.5633], ["N", 0.3476, 0.0935, 0.7], ["Si", 0.6343, 0.5021, 0.7134], ["N", 0.8353, 0.9289, 0.6014], ["N", 0.3513, 0.402, 0.9946], ["Si", 0.0658, 0.2542, 0.6304], ["N", 0.3427, 0.8104, 0.9801], ["N", 0.9067, 0.9158, 0.8954], ["N", 0.7491, 0.6958, 0.8101], ["O", 0.5987, 0.0576, 0.4756], ["Si", 0.5161, 0.9201, 0.5691], ["N", 0.7036, 0.8538, 0.8707]]}, "definitions": "The barrier for holes is the channel's valence edge less the insulator's, and that for electrons is the insulator's conduction edge less the channel's. By our own rule, the glass's valence edge passes over one filled level for every 20 anions, which in oxides usually puts it 0.2 to 0.7 eV under the highest, and with nitrogen can put it further. Its conduction edge passes over up to as many empty levels that are spread over fewer than ten atoms.", "notes_on_the_results": {"why_null": "Most of this design's stacks have no gap, so charge can cross their interfaces and pin the line-up. The mean barriers are left null, as are those of each stack with no gap."}, "run_times": ["r²SCAN and HSE06 on the channel's crystal in our DFT code (8 atoms): 64 s on 16 vCPUs (AMD EPYC).", "melt, quench and vibrations of the glass with PET-MAD, 6 runs (129 atoms): 2,822 to 3,154 s each on 4 vCPUs (AMD EPYC).", "r²SCAN relaxation of the glass in our DFT code, 5 runs (129 atoms): 83 to 142 s each on 16 vCPUs (AMD EPYC, Intel Xeon).", "levels of the glass in our DFT code, once with HSE06 and twice with dielectric-dependent PBE0, 5 runs (129 atoms): 141 to 441 s each on 16 vCPUs (AMD EPYC, Intel Xeon).", "r²SCAN relaxation of the glass in our DFT code, with no result: 363 s on 16 vCPUs (Intel Xeon).", "melt and quench of the insulator on the channel with PET-MAD, 10 runs (293 atoms): 664 to 1,988 s each on 16 vCPUs (AMD EPYC, Intel Xeon).", "r²SCAN relaxation of the stack in our DFT code, 10 runs (293 atoms): 359 to 579 s each on 16 vCPUs (AMD EPYC, Intel Xeon)."]}